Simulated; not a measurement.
{"formula": "K2LiIn3I6", "space_group": "C2/m", "property": "orbital make-up of the electronic states", "method": {"name": "r²SCAN+rVV10, with Löwdin's projections of the states", "program": "our DFT code", "known_error": "In our tests on 61 crystals, our DFT code and VASP agreed within 0.05 eV on a centre and 1 point on a share nine times in ten, but another choice of orbitals often changes a share by 10 to 60% of itself, and typically moves a centre by 0.1 eV, or by 0.3 for an early metal's d and 0.7 for a metal's p."}, "notes": ["Our DFT code projects the states on free atoms' orbitals, made orthogonal by Löwdin's method, and our own script averages over energy, so counts and shares are approximate.", "A shell's centre is the mean energy of the middle 80% of its filled states, over all its element's atoms, and its marks are the means around their 10% and 90% points. Its count includes its share of the bonds, so a formally empty shell has one too.", "Energies are from the valence-band top, and states are counted down to −17 eV. A shell may have gaps between its marks, so its centre is a mean and needn't be a level. Weight in a distant band can pull a mark far out, and the centre too.", "The shares of the highest filled and the lowest empty state are means over any states that are degenerate with them. Those within 0.3 eV can differ, since a flatter band nearby can outweigh that state.", "The rest of the states lies in shells that aren't named, such as most elements' outer s, or in no orbital, as between the atoms. Most metals' empty p shells aren't projected on, so their neighbours' counts and shares take in part of that weight.", "These states are calculated without spin–orbit coupling, which would split I 5p and In 5p.", "The remaining notes are on the crystal's structure and ground state.", "The gap of a halide in r²SCAN+rVV10 is typically 25 to 35% too narrow, by our tests."], "structure": {"cell": {"a": 8.395, "b": 14.181, "c": 8.372, "beta": 108.92}, "sites": [["K", "4g", 0, 0.3377, 0], ["Li", "2a", 0, 0, 0], ["In", "2d", 0, 0.5, 0.5], ["In", "4h", 0, 0.1761, 0.5], ["I", "4i", 0.2239, 0, 0.7423], ["I", "8j", 0.2213, 0.1495, 0.2235]], "relaxed_in": "r²SCAN+rVV10", "starting_structure": "a calculated one from the Alexandria database"}, "values": {"filled_shells": {"K 3p": {"electrons_per_atom": 6.0, "centre_eV": -13.59, "lower_mark_eV": -13.6, "upper_mark_eV": -13.4}, "In 5s": {"electrons_per_atom": 2.0, "centre_eV": -2.84, "lower_mark_eV": -4.4, "upper_mark_eV": -0.3}, "In 5p": {"electrons_per_atom": 1.0, "centre_eV": null, "lower_mark_eV": null, "upper_mark_eV": -1.8}, "I 5p": {"electrons_per_atom": 5.5, "centre_eV": -2.06, "lower_mark_eV": -3.4, "upper_mark_eV": -1.0}}, "shares_within_0.3_eV_of_the_valence_band_top_percent": {"I 5p": 61, "In 5s": 36, "In 5p": 1, "the rest": 3}, "shares_within_0.3_eV_of_the_conduction_band_bottom_percent": {"In 5p": 71, "I 5p": 9, "In 5s": 1, "the rest": 19}, "shares_of_the_highest_filled_state_percent": {"I 5p": 64, "In 5s": 34, "the rest": 2}, "shares_of_the_lowest_empty_state_percent": {"In 5p": 66, "I 5p": 1, "the rest": 33}}, "ground_state": {"method": "r²SCAN+rVV10", "program": "our DFT code", "energy_above_hull_meV_per_atom": 57, "magnetic_order": "none"}, "notes_on_the_results": {"notes": ["Part of In 5p lies far down, among the s bands, which pull its lower mark down to −12.2 eV, and can pull its centre too, which comes out at −3.65 eV, so neither is given as a value.", "The highest energy at which K 3p holds most of the states is −13.49 eV, and the next band begins 0.95 eV above that."]}, "run_times": {"this_property": ["Our DFT code, r²SCAN+rVV10 single point with density of states (12 atoms, 4×4×4 k-mesh, 448-point k-mesh for the density of states): 89 s on 16 vCPUs (Intel Xeon)."]}}